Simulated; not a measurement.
{"formula": "Ba8Pd5Au", "space_group": "I-4", "property": "Mössbauer parameters", "of": {"nucleus": "197Au"}, "method": {"name": "r²SCAN", "program": "dft", "known_error": "Those of linear gold(I) were 11 to 38% too small, and those of square-planar gold(III) up to 1.9 mm/s off, most of all where the measured one is near zero."}, "notes": ["Spin–orbit coupling is left out, which can move the gradients at and beside Au. In our tests it moved some heavy elements' by next to nothing, and Bi's in Bi₂Se₃ by over half.", "The line was fitted to shifts from −1.47 to +2.45 mm/s, so one outside that range may be further off."], "values": {"sites": {"Au": {"isomer_shift_mm_per_s": null, "quadrupole_splitting_mm_per_s": -1.32, "Vzz_1e21_V_per_m2": -12.5, "asymmetry": 0, "Vzz_axis": "along c"}}}, "structure": {"cell": {"a": 9.887, "c": 9.804}, "sites": [["Ba", "8g", 0.0601, 0.3097, 0.9349], ["Ba", "8g", 0.0653, 0.1825, 0.3158], ["Pd", "2a", 0, 0, 0], ["Pd", "8g", 0.1277, 0.2482, 0.6259], ["Au", "2c", 0, 0.5, 0.25]], "relaxed_in": "r²SCAN", "starting_structure": "a calculated one from the Alexandria database"}, "ground_state": {"method": "r²SCAN", "program": "dft", "energy_above_hull_meV_per_atom": 17, "magnetic_order": "none"}, "notes_on_the_results": {"notes": ["The parameters are for atoms at rest. Velocities are for the γ ray of 77.3 keV. The splitting has the sign of eQVzz, for the ground level's tabulated quadrupole moment Q of +547 mb (Stone, IAEA, INDC(NDS)-0833, 2021).", "At Au the isomer shift comes out as +8.11 mm/s.", "By Löwdin's projections in the DFT code, Au's d orbitals hold 9.71 electrons, and dxy + dx²−y² − (dxz + dyz)/2 − dz² is −0.02, with z along the axis of Vzz. These counts move charge from anions to cations, so they compare only between sites with like neighbours, and to about 0.03 electron. A positive imbalance makes Vzz more positive, but uneven p orbitals, which aren't counted, often outweigh it.", "The isomer shift is against a source in Pt, from the density at the nucleus by a straight line that is fitted to the measured shifts of 12 sites. It misses those by nearly a fifth of their range, so the shift isn't given as a value."]}, "run_times": {"this_property": ["r²SCAN single point with electric field gradients (14 atoms, 500 k-points): 2.6 min on 4 vCPUs (Intel Xeon).", "r²SCAN single point with electric field gradients on a coarser k-mesh as a check (14 atoms, 192 k-points): 2.0 min on 4 vCPUs (Intel Xeon).", "r²SCAN single point (14 atoms, 192 k-points): 16 s on 16 vCPUs (AMD EPYC).", "Together these used 23 vCPU-minutes."]}}